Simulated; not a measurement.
{"formula": "La4Co2Sn5", "space_group": "C2/m", "property": "relaxed structure and formation energy", "method": {"name": "r²SCAN", "program": "dft", "known_error": "On magnetic metals in our tests, it missed measured formation enthalpies by 0.08 eV per atom and volumes by 2% on average. Its competing phases and elements may have used any of our builds. Put on one zero, their energies agreed within 0.13 meV per atom in nine of ten, but about one magnetic run in fifty ended in another state."}, "notes": ["A learned potential took the relaxation's first steps, and DFT finished it. No distortion of lower symmetry was looked for, except any that an order of spins or orbitals brings, so the crystal may be unstable against one.", "The values with spin–orbit coupling rest on a further run, with no atom moved and the spins started along c. All the others leave it out.", "The hull is built from a list of measured and predicted phases of these elements, in the same method. Most of those were relaxed by a learned potential and then loosely by DFT, which in a few left the potential's cell as it was.", "In our tests the cohesive energies of 22 transition metals missed by 0.4 eV per atom on average, and a compound carries its elements' errors in proportion.", "The states at the Fermi level are averaged over about 0.1 eV.", "A label such as La1 counts that element's sites, in the structure's order.", "The formation energy is relative to double hcp La, ferromagnetic fcc Co (lower in r²SCAN than its usual form) and grey Sn.", "Our list of phases has no other structure of this formula, so none was compared.", "The relaxed crystal is itself among the listed phases, one from the Materials Project.", "r²SCAN puts the magnetic metals Cr, Fe and Co too low in energy beside many of their compounds, so one that has been made can seem unstable, most of all where that element is among its competing phases. In our tests, the formation energies of CoSb, Co₂P, Zr₂Co, HfCo₂, FeGe, FeSi and Cr₃Si lay about 0.1 to 0.2 eV per atom above measured ones, but those of Pt's alloys with Cr or Fe (CrPt₃, FePt, FePt₃ and Fe₃Pt) lay about as far below. r²SCAN puts grey tin, the reference for Sn, about 0.1 eV per atom too far below white tin, the metal (against the real difference in Mehl et al., arXiv:2010.07168). So a metal's formation energy can be about 0.1 eV too high for each Sn atom, as our fit to measured intermetallics also finds, with a wide scatter. That changes its energy above the hull only where elemental Sn is a competing phase.", "r²SCAN can give a metal moments that are too large, or that the real one lacks, and can choose the wrong order."], "structure": {"cell": {"a": 14.589, "b": 4.675, "c": 11.191, "beta": 129.34}, "sites": [["La", "4i", 0.0647, 0, 0.725], ["La", "4i", 0.3338, 0, 0.7193], ["Co", "4i", 0.2272, 0, 0.1432], ["Sn", "2a", 0, 0, 0], ["Sn", "4i", 0.3484, 0, 0.0237], ["Sn", "4i", 0.3752, 0, 0.4464]], "relaxed_in": "r²SCAN", "before_relaxation": {"source": "a calculated one from the Materials Project", "space_group": "C2/m", "cell": {"a": 14.335, "b": 4.643, "c": 11.158, "beta": 128.2}, "sites": [["La", "4i", 0.0625, 0, 0.7223], ["La", "4i", 0.3315, 0, 0.7158], ["Co", "4i", 0.2272, 0, 0.1407], ["Sn", "2a", 0, 0, 0], ["Sn", "4i", 0.3464, 0, 0.0221], ["Sn", "4i", 0.3733, 0, 0.442]]}}, "values": {"formation_energy_eV_per_atom": -0.664, "energy_above_hull_meV_per_atom": 52, "cohesive_energy_eV_per_atom": 4.43, "band_gap_eV": 0.0, "states_at_fermi_level_per_eV_per_atom": 0.34, "unenhanced_sommerfeld_coefficient_mJ_per_K2_per_mol_of_atoms": 0.79, "density_g_per_cm3": 7.13, "volume_Å3_per_atom": 26.83, "magnetic_order": "antiferromagnetic", "kind_of_order_is_decided_in_this_method": true, "net_moment_μB_per_formula_unit": 0.0, "formation_energy_with_spin_orbit_eV_per_atom": -0.666, "band_gap_with_spin_orbit_eV": 0.0, "states_at_fermi_level_with_spin_orbit_per_eV_per_atom": 0.34, "dimensions_of_bonding": 3, "is_polar": false, "nearest_neighbours_Å": {"Co–Sn": 2.61, "La–Co": 3.22, "La–Sn": 3.23}, "neighbours": {"La1": "8 Sn at 3.23 to 3.75 Å, 3 Co (2 at 3.34 and 1 at 3.67 Å) and 4 La (1 at 3.97, 2 at 4.07 and 1 at 4.11 Å)", "La2": "2 Co at 3.22 Å, 7 Sn at 3.28 to 3.59 Å and 3 La (1 at 3.97 and 2 at 4.07 Å)", "Co": "5 Sn at 2.61 to 2.81 Å and 4 La (2 at 3.22 and 2 at 3.34 Å)", "Sn1": "2 Co at 2.61 Å (180° apart), 4 Sn at 3.34 Å and 6 La (4 at 3.40 and 2 at 3.75 Å)", "Sn2": "3 Co (2 at 2.75 and 1 at 2.81 Å), 5 La (2 at 3.23, 2 at 3.28 and 1 at 3.59 Å) and 4 Sn (2 at 3.34 and 2 at 3.47 Å)", "Sn3": "1 Co at 2.62 Å, 1 Sn at 3.03 Å and 7 La (2 at 3.32, 2 at 3.45 and 3 at 3.47 Å)"}, "lowest_mixture_of_other_formulas": [{"formula": "La3Sn4", "space_group": "Cmcm", "share_of_atoms": 0.636, "formation_energy_eV_per_atom": -0.861, "structure_is_from": "the Materials Project"}, {"formula": "LaSn", "space_group": "Cmcm", "share_of_atoms": 0.182, "formation_energy_eV_per_atom": -0.919, "structure_is_from": "the Materials Project"}, {"formula": "Co", "share_of_atoms": 0.182}], "energy_above_that_mixture_meV_per_atom": 52}, "run_times": {"relaxation_and_ground_state": ["The learned potential PET-OMat, first guess at the structure, which DFT may not use (11 atoms): 12 s on 4 vCPUs (AMD EPYC).", "r²SCAN single point (11 atoms, 30 k-points, spin-polarised): 22 s on 4 vCPUs (AMD EPYC).", "r²SCAN single point, 17 runs: from 9 s (11 atoms, 180 k-points, light settings) to 97 s (22 atoms, 192 k-points, spin-polarised) on 16 vCPUs (AMD EPYC), summing to 10 min.", "r²SCAN relaxation (11 atoms, 160 k-points, spin-polarised, 6 steps): 44 s on 16 vCPUs (AMD EPYC).", "r²SCAN single point with band energies (22 atoms, 192 k-points, bands at 146 k-points, spin-polarised): 3.5 min on 16 vCPUs (AMD EPYC).", "r²SCAN single point with density of states (22 atoms, 40 k-points, 320-point k-mesh for the density of states, spin-polarised): 66 s on 16 vCPUs (AMD EPYC).", "r²SCAN+SOC single point with density of states (22 atoms, 40 k-points, 320-point k-mesh for the density of states): 5.5 min on 16 vCPUs (AMD EPYC).", "Together these used 5.7 vCPU-hours."]}}